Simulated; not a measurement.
{"material": "ZnO with Mg on 4.17% of the cation sites, stress-free", "series": ["Wurtzites with 2 Mg on cation sites, in a cell of 48 formula units, stress-free: the host changes", "ZnO with 2 X on cation sites, in a cell of 48 formula units, stress-free: the element X changes", "ZnO with n Mg on cation sites, in a cell of 48 formula units, stress-free: the number n changes"], "method": "Plane-wave PAW DFT in our DFT code, with static nuclei, in a neutral periodic cell of 48 formula units, Zn46Mg2O48. Structures were searched with the learned potential PET-MAD, which also proposed the steps, and relaxed on r²SCAN+rVV10's forces at the k-point (¼, ¼, ¼). Values in r²SCAN, PBEsol and LDA are each relaxed again in that functional, on its own lattice, and HSE06's are single points on the r²SCAN+rVV10 structures. Energies, gaps and charges are taken on four k-points that include Γ, after a search for lower electronic states, which also tries spin in the main method, and in the others if the gap is narrow. A gap is between the last filled and the first empty level there, a defect's included. The smooth cutoff is centred at 570 eV, or 510 eV in HSE06. The cell's size and c/a are free, and it keeps its hexagonal or cubic shape. The cations are in one fixed quasi-random arrangement. Coordinations are Hoppe's effective ones, with their weighted bond lengths. The layered structure is the wurtzite's own cell, relaxed with each column's mean buckling held at zero, so it needn't be a minimum. Rock salt and zinc blende have a quasi-random arrangement of their own. Two cells' levels are lined up by the mean electrostatic potential at their O atoms. There is no vibrational, surface or interface energy.", "known_errors": ["The checks against measurements give mean differences, for r²SCAN+rVV10 unless another method is named. Our marks were set beforehand. A value's is in brackets, and changes between compositions or stresses have to be within 50% of their size, with 80% going the right way.", "The lattice constant a, against AlScN and GaScN films: 0.8% off on 13 values (mark 1%); the changes are 31% off; 9 of 9 go the right way. This met our marks.", "The ratio c/a, against AlScN, AlBN, GaScN and ZnMgO films: 0.9% off on 20 values (mark 1.5%); the changes are 33% off; 12 of 12 go the right way. This met our marks.", "The HSE06 gap, against AlScN, AlBN, AlYN and ZnMgO films: 12% off on 13 values (mark 10%); the changes are 39% off; 7 of 8 go the right way. This missed our marks.", "The dopant's share past which rock salt is lower than wurtzite, against where it first appears in films: 33% off on 4 values (mark 25%). This missed our marks. It's 49% against 35 to 40% in AlScN, 37% against 58% in ZnMgO, and 19% against 30% in AlCrN.", "Other dopants weren't checked, nor the effects of vacancies or strain.", "VASP's r²SCAN+rVV10 differs by 1% on 7 energies (of 339 meV per formula unit on average).", "In undoped crystals, on 33 energies (of 350 meV per formula unit on average), the differences from the RPA are 3% for r²SCAN+rVV10, 5% for r²SCAN, 9% for PBEsol, 6% for LDA and 4% for HSE06.", "A doped cell's stress-free phases are searched twice, the second time harder. So a lower form may remain.", "Another quasi-random arrangement of the dopants changed 36 energies between phases by 5% on average, and 27 meV per formula unit at most."], "energy_over_the_wurtzite_phase_meV_per_formula_unit": {"layered hexagonal (held flat)": {"r²SCAN+rVV10": 99.9, "r²SCAN": 111.2, "PBEsol": 113.8, "LDA": 115.6, "HSE06": 123.8, "methods_agree_on_the_sign": "yes"}, "rock salt": {"r²SCAN+rVV10": 134.9, "r²SCAN": 188.6, "PBEsol": 205.5, "LDA": 196.2, "HSE06": 245.4, "methods_agree_on_the_sign": "yes"}, "zinc blende": {"r²SCAN+rVV10": 18.4, "r²SCAN": 19.0, "PBEsol": 15.0, "LDA": 14.1, "HSE06": 23.9, "methods_agree_on_the_sign": "yes"}}, "lowest_of_these": {"r²SCAN+rVV10": "wurtzite", "r²SCAN": "wurtzite", "PBEsol": "wurtzite", "LDA": "wurtzite", "HSE06": "wurtzite"}, "changes": {"from": "ZnO, stress-free", "the layered hexagonal (held flat) phase's energy over the wurtzite phase's, in meV per formula unit": {"r²SCAN+rVV10": -7.7, "r²SCAN": -7.6, "PBEsol": -7.9, "LDA": -8.8, "HSE06": -7.4, "methods_agree_on_the_sign": "yes"}, "the rock salt phase's energy over the wurtzite phase's, in meV per formula unit": {"r²SCAN+rVV10": -16.8, "r²SCAN": -17.3, "PBEsol": -18.7, "LDA": -20.5, "HSE06": -18.0, "methods_agree_on_the_sign": "yes"}, "the zinc blende phase's energy over the wurtzite phase's, in meV per formula unit": {"r²SCAN+rVV10": 1.0, "r²SCAN": 1.0, "PBEsol": 1.0, "LDA": 0.9, "HSE06": 1.0, "methods_agree_on_the_sign": "too close to tell"}, "the wurtzite phase's gap, in eV": {"r²SCAN+rVV10": 0.1, "r²SCAN": 0.1, "PBEsol": 0.09, "LDA": 0.1, "HSE06": 0.09, "methods_agree_on_the_sign": "yes"}, "the wurtzite phase's last filled and first empty levels, in eV": {"HSE06": [-0.07, 0.02]}}, "phases": {"wurtzite": {"search": "PET-MAD relaxed 51 starts, of which 51 kept this phase, and r²SCAN+rVV10 refined 2.", "r²SCAN+rVV10": {"a_A": 3.227, "c_A": 5.193, "c_over_a": 1.609, "mean_u": 0.3799, "least_and_most_buckling_of_a_column_A": [0.62, 0.63], "volume_per_cation_site_A3": 23.41, "by_element": {"Zn": {"coordination": 4.0, "bond_A": 1.967, "bader_charge_e": 1.29}, "Mg": {"coordination": 4.0, "bond_A": 1.957, "bader_charge_e": 1.74}, "O": {"coordination": 4.0, "bond_A": 1.967, "bader_charge_e": -1.31}}}, "r²SCAN": {"a_A": 3.237, "c_A": 5.209}, "PBEsol": {"a_A": 3.231, "c_A": 5.21}, "LDA": {"a_A": 3.189, "c_A": 5.15}, "gap_eV": {"r²SCAN+rVV10": 1.31, "r²SCAN": 1.36, "PBEsol": 0.81, "LDA": 0.91, "HSE06": 2.66}}, "layered hexagonal (held flat)": {"r²SCAN+rVV10": {"a_A": 3.416, "c_A": 4.431, "c_over_a": 1.297, "mean_u": 0.5, "least_and_most_buckling_of_a_column_A": [0.0, 0.0], "volume_per_cation_site_A3": 22.39, "by_element": {"Zn": {"coordination": 4.4, "bond_A": 2.025, "bader_charge_e": 1.31}, "Mg": {"coordination": 4.7, "bond_A": 2.026, "bader_charge_e": 1.75}, "O": {"coordination": 4.5, "bond_A": 2.025, "bader_charge_e": -1.33}}}, "r²SCAN": {"a_A": 3.422, "c_A": 4.458}, "PBEsol": {"a_A": 3.414, "c_A": 4.472}, "LDA": {"a_A": 3.375, "c_A": 4.407}, "gap_eV": {"r²SCAN+rVV10": 1.49, "r²SCAN": 1.54, "PBEsol": 0.99, "LDA": 1.11, "HSE06": 2.79}, "last_filled_and_first_empty_levels'_shifts_from_the_wurtzite_phase_eV": {"HSE06": [-0.08, 0.05]}}, "rock salt": {"search": "PET-MAD relaxed 51 starts, of which 51 kept this phase, and r²SCAN+rVV10 refined 2.", "r²SCAN+rVV10": {"a_A": 4.251, "volume_per_cation_site_A3": 19.21, "by_element": {"Zn": {"coordination": 6.0, "bond_A": 2.127, "bader_charge_e": 1.34}, "Mg": {"coordination": 6.0, "bond_A": 2.106, "bader_charge_e": 1.75}, "O": {"coordination": 6.0, "bond_A": 2.126, "bader_charge_e": -1.35}}}, "r²SCAN": {"a_A": 4.264}, "PBEsol": {"a_A": 4.262}, "LDA": {"a_A": 4.21}, "gap_eV": {"r²SCAN+rVV10": 1.72, "r²SCAN": 1.71, "PBEsol": 1.01, "LDA": 1.24, "HSE06": 2.93}, "last_filled_and_first_empty_levels'_shifts_from_the_wurtzite_phase_eV": {"HSE06": [0.01, 0.27]}}, "zinc blende": {"search": "PET-MAD relaxed 51 starts, of which 51 kept this phase, and r²SCAN+rVV10 refined 2.", "r²SCAN+rVV10": {"a_A": 4.539, "volume_per_cation_site_A3": 23.39, "by_element": {"Zn": {"coordination": 4.0, "bond_A": 1.966, "bader_charge_e": 1.28}, "Mg": {"coordination": 4.0, "bond_A": 1.955, "bader_charge_e": 1.73}, "O": {"coordination": 4.0, "bond_A": 1.966, "bader_charge_e": -1.3}}}, "r²SCAN": {"a_A": 4.553}, "PBEsol": {"a_A": 4.548}, "LDA": {"a_A": 4.492}, "gap_eV": {"r²SCAN+rVV10": 1.21, "r²SCAN": 1.25, "PBEsol": 0.71, "LDA": 0.81, "HSE06": 2.54}, "last_filled_and_first_empty_levels'_shifts_from_the_wurtzite_phase_eV": {"HSE06": [0.01, -0.11]}}}, "r²SCAN+rVV10_structure_of_the_wurtzite_phase": {"cell_A": [[9.68, 0.0, 0.0], [0.0, 11.178, 0.0], [0.0, 0.0, 10.386]], "fractional_positions": {"Zn": "0.0001 0.0002 0.9998; 0.1665 0.2501 0.9999; 0.0002 0.1668 0.2502; 0.1667 0.4171 0.2498; 0.9998 0.9994 0.4998; 0.1671 0.2504 0.4997; 0.0001 0.1667 0.7496; 0.1668 0.4166 0.7499; 0.9999 0.5000 0.0000; 0.1666 0.7500 0.9997; 0.0000 0.6670 0.2497; 0.1659 0.9164 0.2505; 0.9998 0.4999 0.4998; 0.1660 0.7502 0.4997; 0.0002 0.6667 0.7498; 0.1674 0.9171 0.7503; 0.3331 0.0002 0.0014; 0.4999 0.2498 0.9998; 0.3332 0.1677 0.2505; 0.5006 0.4164 0.2497; 0.4995 0.2506 0.4997; 0.3334 0.1660 0.7503; 0.4999 0.4166 0.7499; 0.3333 0.5001 0.0001; 0.4991 0.7504 0.0004; 0.3334 0.6672 0.2500; 0.5002 0.9160 0.2502; 0.3333 0.5004 0.4997; 0.5013 0.7498 0.5003; 0.3334 0.6667 0.7496; 0.4994 0.9171 0.7504; 0.6666 0.0000 0.0000; 0.8333 0.2497 0.9998; 0.6667 0.1663 0.2501; 0.8329 0.4161 0.2497; 0.6667 0.9994 0.4996; 0.8332 0.2498 0.4999; 0.6667 0.1666 0.7497; 0.8334 0.4167 0.7499; 0.6666 0.4991 0.0003; 0.8341 0.7504 0.0004; 0.8341 0.9165 0.2496; 0.6667 0.5006 0.5005; 0.8326 0.7495 0.5005; 0.6666 0.6667 0.7515; 0.8334 0.9167 0.7499", "Mg": "0.3334 0.0000 0.4990; 0.6669 0.6665 0.2489", "O": "0.0002 0.0003 0.1897; 0.1666 0.2504 0.1898; 0.0001 0.1666 0.4401; 0.1666 0.4170 0.4397; 0.0002 0.9999 0.6900; 0.1670 0.2500 0.6899; 0.0000 0.1667 0.9396; 0.1666 0.4168 0.9398; 0.9997 0.5000 0.1899; 0.1667 0.7500 0.1897; 0.9996 0.6666 0.4398; 0.1672 0.9170 0.4403; 0.0001 0.5000 0.6898; 0.1667 0.7502 0.6899; 0.0001 0.6666 0.9398; 0.1669 0.9168 0.9402; 0.3332 0.0002 0.1915; 0.5002 0.2498 0.1898; 0.3333 0.1662 0.4403; 0.5001 0.4171 0.4398; 0.3334 0.0000 0.6882; 0.4999 0.2499 0.6899; 0.3331 0.1665 0.9402; 0.4998 0.4165 0.9398; 0.3336 0.5002 0.1900; 0.5007 0.7496 0.1903; 0.3334 0.6672 0.4401; 0.4995 0.9167 0.4403; 0.3334 0.5000 0.6897; 0.5004 0.7501 0.6903; 0.3332 0.6666 0.9396; 0.4996 0.9170 0.9402; 0.6669 0.9997 0.1900; 0.8334 0.2496 0.1898; 0.6663 0.1665 0.4400; 0.8330 0.4165 0.4399; 0.6666 0.9998 0.6899; 0.8334 0.2500 0.6898; 0.6666 0.1666 0.9397; 0.8334 0.4165 0.9398; 0.6668 0.5004 0.1902; 0.8329 0.7497 0.1902; 0.6668 0.6665 0.4380; 0.8333 0.9163 0.4398; 0.6667 0.5003 0.6903; 0.8331 0.7498 0.6903; 0.6666 0.6667 0.9415; 0.8334 0.9168 0.9398"}}, "run_times": ["one phase's search with PET-MAD, and its r²SCAN+rVV10 relaxations in our DFT code, 6 runs (96 atoms): 97 to 185 s each on 4 vCPUs (AMD EPYC).", "one route's r²SCAN+rVV10 relaxations and elastic bands in our DFT code, with starts and steps from PET-MAD (96 atoms): 695 s on 4 vCPUs (AMD EPYC).", "r²SCAN+rVV10 single points in our DFT code, with a search for lower electronic states and Bader charges (96 atoms): 228 s on 16 vCPUs (AMD EPYC).", "the phases, bands and saddle relaxed again in r²SCAN, in our DFT code, with steps from PET-MAD (96 atoms): 399 s on 8 vCPUs (AMD EPYC).", "r²SCAN single points in our DFT code, with a search for lower electronic states (96 atoms): 86 s on 16 vCPUs (AMD EPYC).", "the phases, bands and saddle relaxed again in PBEsol, in our DFT code, with steps from PET-MAD (96 atoms): 230 s on 8 vCPUs (AMD EPYC).", "PBEsol single points in our DFT code, with a search for lower electronic states (96 atoms): 85 s on 16 vCPUs (AMD EPYC).", "the phases, bands and saddle relaxed again in LDA, in our DFT code, with steps from PET-MAD (96 atoms): 448 s on 8 vCPUs (AMD EPYC).", "LDA single points in our DFT code, with a search for lower electronic states (96 atoms): 61 s on 16 vCPUs (AMD EPYC).", "HSE06 single points in our DFT code, with a search for lower electronic states (96 atoms): 41 s on one H200."]}